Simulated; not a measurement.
{"series": "on several surfaces: first TiCl₄ dissociates at its bond to Cl; and in this step the fragment gives Cl to the face", "what_changes": "the surface", "about": "These values are gathered from the members' own records, and the series may have further members that aren't given here. A pair of members is compared in the methods that have both. The methods disagree on it if two put it in opposite orders, each by more than any stated margin, and it's otherwise too close to tell if one is within that margin. Signs are counted likewise. A percentage is null where the mean size is within the margin. Agreement between methods doesn't show that they're right.", "quantities": [{"quantity": "the barrier from the lowest earlier minimum on the surface to the saddle, in eV", "methods_and_checks": [{"for": ["bare Al(111)", "bare Ge(100), with buckled dimers (p(2×2))", "bare Ir(111)", "bare Mo(110)", "bare Pt(111)", "bare Ru(0001)", "bare Ta(110)", "bare TiN(100)", "bare W(110)", "bare cubic TaN(100), distorted", "bare monoclinic HfO₂(-111)", "bare monoclinic ZrO₂(-111)", "bare wurtzite ZnO(10-10)"], "about": "Plane-wave PAW DFT on slabs in the DFT code, with no zero-point terms. A learned potential proposed the structures, r²SCAN+rVV10 converged them, and any other method is a single point on those. This sort of step hasn't been checked against measurements. Where 17 of our saddles' energies from the gas were set against experiments, mostly for small molecules on silicon and metals, r²SCAN+rVV10 was off by 0.38 eV on average (70% of their mean size), and too low in 16. On the same structures the error was 0.30 eV (55%) in rev-vdW-DF2, 0.28 eV (51%) in RPBE. RPBE has no dispersion term, so can put a state that dispersion binds, as it does a large adsorbed molecule, far too high. The methods' agreement is therefore also counted without it."}, {"for": ["bare Co(0001)", "bare Rh(111)"], "about": "Plane-wave PAW DFT on slabs in the DFT code, with no zero-point terms. A learned potential proposed the structures, r²SCAN+rVV10 converged them, and any other method is a single point on those. This sort of step hasn't been checked against measurements. Where 17 of our saddles' energies from the gas were set against experiments, mostly for small molecules on silicon and metals, r²SCAN+rVV10 was off by 0.38 eV on average (70% of their mean size), and too low in 16. On the same structures the error was 0.30 eV (55%) in rev-vdW-DF2, 0.28 eV (51%) in RPBE. The methods' agreement is therefore also counted without them."}], "members": [{"member": "bare Al(111)", "note": "Its own record lists a doubt.", "r²SCAN+rVV10": 0.52, "rev-vdW-DF2": 0.52, "RPBE": 0.48}, {"member": "bare Co(0001)", "r²SCAN+rVV10": 0.49, "rev-vdW-DF2": 0.41, "RPBE": 0.54}, {"member": "bare Ge(100), with buckled dimers (p(2×2))", "note": "Its own record lists a doubt.", "r²SCAN+rVV10": 1.38, "HSE06-D3(BJ)": 1.13, "rev-vdW-DF2": 1.61, "RPBE": 1.67}, {"member": "bare Ir(111)", "r²SCAN+rVV10": 0.46, "rev-vdW-DF2": 0.42, "RPBE": 0.46}, {"member": "bare Mo(110)", "note": "Its own record lists a doubt. It counts from a metastable form of the surface, which other members may not.", "r²SCAN+rVV10": 0.03, "rev-vdW-DF2": 0.03, "RPBE": 0.01}, {"member": "bare Pt(111)", "note": "Only a part of the step has a saddle."}, {"member": "bare Rh(111)", "note": "Its own record lists a doubt.", "r²SCAN+rVV10": 0.09, "rev-vdW-DF2": 0.15, "RPBE": 0.44}, {"member": "bare Ru(0001)", "note": "Only a later part of the step has a saddle."}, {"member": "bare Ta(110)", "r²SCAN+rVV10": 0.0, "rev-vdW-DF2": 0.03, "RPBE": 0.31}, {"member": "bare TiN(100)", "r²SCAN+rVV10": 1.06, "rev-vdW-DF2": 1.1, "RPBE": 1.09}, {"member": "bare W(110)", "note": "A path with no barrier was found."}, {"member": "bare cubic TaN(100), distorted", "note": "Its own record lists a doubt. The program warned of one of its states in rev-vdW-DF2 and RPBE.", "r²SCAN+rVV10": 0.5, "rev-vdW-DF2": 0.47, "RPBE": 0.48}, {"member": "bare monoclinic HfO₂(-111)", "r²SCAN+rVV10": 0.08, "HSE06-D3(BJ)": 0.07, "rev-vdW-DF2": 0.07, "RPBE": 0.04, "ωB97M-V": 0.08}, {"member": "bare monoclinic ZrO₂(-111)", "r²SCAN+rVV10": 0.07, "HSE06-D3(BJ)": 0.07, "rev-vdW-DF2": 0.07, "RPBE": 0.08, "ωB97M-V": 0.07}, {"member": "bare wurtzite ZnO(10-10)", "r²SCAN+rVV10": 0.34, "HSE06-D3(BJ)": 0.38, "rev-vdW-DF2": 0.29, "RPBE": 0.32, "ωB97M-V": 0.39}], "agreement": {"margin": 0.03, "rev-vdW-DF2 against r²SCAN+rVV10": {"on_each_member's_sign": {"agree": 10, "disagree": 0, "too_close_to_tell": 2}, "on_each_pair's_order": {"agree": 58, "disagree": 0, "too_close_to_tell": 8}, "mean_difference": 0.0125, "mean_absolute_difference_as_percent_of_the_mean_size": 11.4, "mean_absolute_difference_in_changes_between_members_as_percent_of_their_mean_size": 17.1}, "HSE06-D3(BJ) against r²SCAN+rVV10": {"on_each_member's_sign": {"agree": 4, "disagree": 0}, "on_each_pair's_order": {"agree": 5, "disagree": 0, "too_close_to_tell": 1}, "mean_difference": -0.055, "mean_absolute_difference_as_percent_of_the_mean_size": 16.0, "mean_absolute_difference_in_changes_between_members_as_percent_of_their_mean_size": 21.0}, "ωB97M-V against r²SCAN+rVV10": {"on_each_member's_sign": {"agree": 3, "disagree": 0}, "on_each_pair's_order": {"agree": 2, "disagree": 0, "too_close_to_tell": 1}, "mean_difference": 0.0167, "mean_absolute_difference_as_percent_of_the_mean_size": 10.2, "mean_absolute_difference_in_changes_between_members_as_percent_of_their_mean_size": 18.5}, "RPBE against r²SCAN+rVV10": {"on_each_member's_sign": {"agree": 10, "disagree": 0, "too_close_to_tell": 2}, "on_each_pair's_order": {"agree": 50, "disagree": 3, "too_close_to_tell": 13}, "mean_difference": 0.075, "mean_absolute_difference_as_percent_of_the_mean_size": 23.5, "mean_absolute_difference_in_changes_between_members_as_percent_of_their_mean_size": 32.6}}}, {"quantity": "the largest rise on the whole way from the reactants to the products, any desorption included, in eV", "methods_and_checks": [{"for": ["bare Al(111)", "bare Ge(100), with buckled dimers (p(2×2))", "bare Ir(111)", "bare Mo(110)", "bare Pt(111)", "bare Ru(0001)", "bare Ta(110)", "bare TiN(100)", "bare W(110)", "bare cubic TaN(100), distorted", "bare monoclinic HfO₂(-111)", "bare monoclinic ZrO₂(-111)", "bare wurtzite ZnO(10-10)"], "about": "Plane-wave PAW DFT on slabs in the DFT code, with no zero-point terms. A learned potential proposed the structures, r²SCAN+rVV10 converged them, and any other method is a single point on those. This sort of step hasn't been checked against measurements. Where 17 of our saddles' energies from the gas were set against experiments, mostly for small molecules on silicon and metals, r²SCAN+rVV10 was off by 0.38 eV on average (70% of their mean size), and too low in 16. On the same structures the error was 0.30 eV (55%) in rev-vdW-DF2, 0.28 eV (51%) in RPBE. RPBE has no dispersion term, so can put a state that dispersion binds, as it does a large adsorbed molecule, far too high. The methods' agreement is therefore also counted without it."}, {"for": ["bare Co(0001)", "bare Rh(111)"], "about": "Plane-wave PAW DFT on slabs in the DFT code, with no zero-point terms. A learned potential proposed the structures, r²SCAN+rVV10 converged them, and any other method is a single point on those. This sort of step hasn't been checked against measurements. Where 17 of our saddles' energies from the gas were set against experiments, mostly for small molecules on silicon and metals, r²SCAN+rVV10 was off by 0.38 eV on average (70% of their mean size), and too low in 16. On the same structures the error was 0.30 eV (55%) in rev-vdW-DF2, 0.28 eV (51%) in RPBE. The methods' agreement is therefore also counted without them."}], "members": [{"member": "bare Al(111)", "note": "Its own record lists a doubt.", "r²SCAN+rVV10": 0.52, "rev-vdW-DF2": 0.52, "RPBE": 0.48}, {"member": "bare Co(0001)", "r²SCAN+rVV10": 0.49, "rev-vdW-DF2": 0.41, "RPBE": 0.54}, {"member": "bare Ge(100), with buckled dimers (p(2×2))", "note": "Its own record lists a doubt.", "r²SCAN+rVV10": 1.38, "HSE06-D3(BJ)": 1.13, "rev-vdW-DF2": 1.61, "RPBE": 1.67}, {"member": "bare Ir(111)", "r²SCAN+rVV10": 0.46, "rev-vdW-DF2": 0.42, "RPBE": 0.46}, {"member": "bare Mo(110)", "note": "Its own record lists a doubt. It counts from a metastable form of the surface, which other members may not.", "r²SCAN+rVV10": 0.03, "rev-vdW-DF2": 0.03, "RPBE": 0.01}, {"member": "bare Pt(111)", "note": "Its own record lists a doubt. One of its bonds parts where no saddle was located, so its value may be too low. Its saddle is very loose, or another motion's.", "r²SCAN+rVV10": 0.49, "rev-vdW-DF2": 0.52, "RPBE": 0.64}, {"member": "bare Rh(111)", "note": "Its own record lists a doubt.", "r²SCAN+rVV10": 0.09, "rev-vdW-DF2": 0.15, "RPBE": 0.44}, {"member": "bare Ru(0001)", "note": "Only a later part of the step has a saddle."}, {"member": "bare Ta(110)", "r²SCAN+rVV10": 0.0, "rev-vdW-DF2": 0.06, "RPBE": 0.35}, {"member": "bare TiN(100)", "r²SCAN+rVV10": 1.06, "rev-vdW-DF2": 1.1, "RPBE": 1.09}, {"member": "bare W(110)", "note": "No saddle was found. Its own record lists a doubt. It counts from a metastable form of the surface, which other members may not.", "r²SCAN+rVV10": 0.05, "rev-vdW-DF2": 0.08, "RPBE": 0.18}, {"member": "bare cubic TaN(100), distorted", "note": "Its own record lists a doubt. The program warned of one of its states in rev-vdW-DF2 and RPBE.", "r²SCAN+rVV10": 0.5, "rev-vdW-DF2": 0.47, "RPBE": 0.48}, {"member": "bare monoclinic HfO₂(-111)", "r²SCAN+rVV10": 0.08, "HSE06-D3(BJ)": 0.07, "rev-vdW-DF2": 0.07, "RPBE": 0.04, "ωB97M-V": 0.08}, {"member": "bare monoclinic ZrO₂(-111)", "r²SCAN+rVV10": 0.07, "HSE06-D3(BJ)": 0.07, "rev-vdW-DF2": 0.07, "RPBE": 0.08, "ωB97M-V": 0.07}, {"member": "bare wurtzite ZnO(10-10)", "r²SCAN+rVV10": 0.34, "HSE06-D3(BJ)": 0.38, "rev-vdW-DF2": 0.29, "RPBE": 0.32, "ωB97M-V": 0.39}], "agreement": {"margin": 0.03, "rev-vdW-DF2 against r²SCAN+rVV10": {"on_each_member's_sign": {"agree": 12, "disagree": 0, "too_close_to_tell": 2}, "on_each_pair's_order": {"agree": 73, "disagree": 0, "too_close_to_tell": 18}, "mean_difference": 0.0171, "mean_absolute_difference_as_percent_of_the_mean_size": 11.9, "mean_absolute_difference_in_changes_between_members_as_percent_of_their_mean_size": 17.4}, "HSE06-D3(BJ) against r²SCAN+rVV10": {"on_each_member's_sign": {"agree": 4, "disagree": 0}, "on_each_pair's_order": {"agree": 5, "disagree": 0, "too_close_to_tell": 1}, "mean_difference": -0.055, "mean_absolute_difference_as_percent_of_the_mean_size": 16.0, "mean_absolute_difference_in_changes_between_members_as_percent_of_their_mean_size": 21.0}, "ωB97M-V against r²SCAN+rVV10": {"on_each_member's_sign": {"agree": 3, "disagree": 0}, "on_each_pair's_order": {"agree": 2, "disagree": 0, "too_close_to_tell": 1}, "mean_difference": 0.0167, "mean_absolute_difference_as_percent_of_the_mean_size": 10.2, "mean_absolute_difference_in_changes_between_members_as_percent_of_their_mean_size": 18.5}, "RPBE against r²SCAN+rVV10": {"on_each_member's_sign": {"agree": 12, "disagree": 0, "too_close_to_tell": 2}, "on_each_pair's_order": {"agree": 67, "disagree": 4, "too_close_to_tell": 20}, "mean_difference": 0.0871, "mean_absolute_difference_as_percent_of_the_mean_size": 27.0, "mean_absolute_difference_in_changes_between_members_as_percent_of_their_mean_size": 35.8}}}, {"quantity": "the reaction energy, in eV", "methods_and_checks": [{"for": ["bare Al(111)", "bare Ge(100), with buckled dimers (p(2×2))", "bare Ir(111)", "bare Mo(110)", "bare Pt(111)", "bare Ru(0001)", "bare Ta(110)", "bare TiN(100)", "bare W(110)", "bare cubic TaN(100), distorted", "bare monoclinic HfO₂(-111)", "bare monoclinic ZrO₂(-111)", "bare wurtzite ZnO(10-10)"], "about": "Plane-wave PAW DFT on slabs in the DFT code, with no zero-point terms. A learned potential proposed the structures, r²SCAN+rVV10 converged them, and any other method is a single point on those. This sort of step hasn't been checked against measurements. Where 17 of our saddles' energies from the gas were set against experiments, mostly for small molecules on silicon and metals, r²SCAN+rVV10 was off by 0.38 eV on average (70% of their mean size), and too low in 16. On the same structures the error was 0.30 eV (55%) in rev-vdW-DF2, 0.28 eV (51%) in RPBE. RPBE has no dispersion term, so can put a state that dispersion binds, as it does a large adsorbed molecule, far too high. The methods' agreement is therefore also counted without it."}, {"for": ["bare Co(0001)", "bare Rh(111)"], "about": "Plane-wave PAW DFT on slabs in the DFT code, with no zero-point terms. A learned potential proposed the structures, r²SCAN+rVV10 converged them, and any other method is a single point on those. This sort of step hasn't been checked against measurements. Where 17 of our saddles' energies from the gas were set against experiments, mostly for small molecules on silicon and metals, r²SCAN+rVV10 was off by 0.38 eV on average (70% of their mean size), and too low in 16. On the same structures the error was 0.30 eV (55%) in rev-vdW-DF2, 0.28 eV (51%) in RPBE. The methods' agreement is therefore also counted without them."}], "members": [{"member": "bare Al(111)", "note": "Its own record lists a doubt.", "r²SCAN+rVV10": 0.47, "rev-vdW-DF2": 0.52, "RPBE": 0.4}, {"member": "bare Co(0001)", "r²SCAN+rVV10": 0.15, "rev-vdW-DF2": 0.19, "RPBE": 0.31}, {"member": "bare Ge(100), with buckled dimers (p(2×2))", "note": "Its value was withheld."}, {"member": "bare Ir(111)", "r²SCAN+rVV10": 0.17, "rev-vdW-DF2": 0.21, "RPBE": 0.34}, {"member": "bare Mo(110)", "note": "Its own record lists a doubt. It counts from a metastable form of the surface, which other members may not.", "r²SCAN+rVV10": -0.55, "rev-vdW-DF2": -0.59, "RPBE": -0.71}, {"member": "bare Pt(111)", "note": "Its own record lists a doubt.", "r²SCAN+rVV10": 0.25, "rev-vdW-DF2": 0.36, "RPBE": 0.48}, {"member": "bare Rh(111)", "note": "Its own record lists a doubt.", "r²SCAN+rVV10": -0.14, "rev-vdW-DF2": -0.08, "RPBE": 0.21}, {"member": "bare Ru(0001)", "note": "Its own record lists a doubt. It counts from a metastable form of the surface, which other members may not.", "r²SCAN+rVV10": -0.56, "rev-vdW-DF2": -0.52, "RPBE": -0.21}, {"member": "bare Ta(110)", "r²SCAN+rVV10": -0.23, "rev-vdW-DF2": -0.24, "RPBE": -0.04}, {"member": "bare TiN(100)", "r²SCAN+rVV10": 0.71, "rev-vdW-DF2": 0.72, "RPBE": 0.64}, {"member": "bare W(110)", "note": "Its own record lists a doubt. It counts from a metastable form of the surface, which other members may not.", "r²SCAN+rVV10": -0.55, "rev-vdW-DF2": -0.52, "RPBE": -0.23}, {"member": "bare cubic TaN(100), distorted", "note": "Its own record lists a doubt. The program warned of one of its states in rev-vdW-DF2 and RPBE.", "r²SCAN+rVV10": 0.29, "rev-vdW-DF2": 0.28, "RPBE": 0.28}, {"member": "bare monoclinic HfO₂(-111)", "r²SCAN+rVV10": -0.11, "HSE06-D3(BJ)": -0.13, "rev-vdW-DF2": -0.06, "RPBE": -0.03, "ωB97M-V": -0.12}, {"member": "bare monoclinic ZrO₂(-111)", "r²SCAN+rVV10": -0.11, "HSE06-D3(BJ)": -0.16, "rev-vdW-DF2": -0.08, "RPBE": -0.05, "ωB97M-V": -0.16}, {"member": "bare wurtzite ZnO(10-10)", "note": "Its value was withheld."}], "agreement": {"margin": 0.03, "rev-vdW-DF2 against r²SCAN+rVV10": {"on_each_member's_sign": {"agree": 13, "disagree": 0}, "on_each_pair's_order": {"agree": 70, "disagree": 1, "too_close_to_tell": 7}, "mean_difference": 0.0308, "mean_absolute_difference_as_percent_of_the_mean_size": 12.1, "mean_absolute_difference_in_changes_between_members_as_percent_of_their_mean_size": 8.9}, "HSE06-D3(BJ) against r²SCAN+rVV10": {"on_each_member's_sign": {"agree": 2, "disagree": 0}, "on_each_pair's_order": {"agree": 0, "disagree": 0, "too_close_to_tell": 1}, "mean_difference": -0.035, "mean_absolute_difference_as_percent_of_the_mean_size": 31.8, "mean_absolute_difference_in_changes_between_members_as_percent_of_their_mean_size": null}, "ωB97M-V against r²SCAN+rVV10": {"on_each_member's_sign": {"agree": 2, "disagree": 0}, "on_each_pair's_order": {"agree": 0, "disagree": 0, "too_close_to_tell": 1}, "mean_difference": -0.03, "mean_absolute_difference_as_percent_of_the_mean_size": 27.3, "mean_absolute_difference_in_changes_between_members_as_percent_of_their_mean_size": null}, "RPBE against r²SCAN+rVV10": {"on_each_member's_sign": {"agree": 11, "disagree": 1, "too_close_to_tell": 1}, "on_each_pair's_order": {"agree": 65, "disagree": 3, "too_close_to_tell": 10}, "mean_difference": 0.123, "mean_absolute_difference_as_percent_of_the_mean_size": 51.7, "mean_absolute_difference_in_changes_between_members_as_percent_of_their_mean_size": 42.3}}}]}